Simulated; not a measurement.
{"series": "AlH(CH3CH(CH3)O)* → Al(CH3CH(CH3)O)* + H*, on the clean faces of conductors", "what_changes": "the face", "about": "These values are gathered from the members' own records, and the series may have further members that aren't given here. A pair of members is compared in the methods that have both. The methods disagree on it if two put it in opposite orders, each by more than any stated margin, and it's otherwise too close to tell if one is within that margin. Signs are counted likewise. A percentage is null where the mean size is within the margin. Agreement between methods doesn't show that they're right.", "quantities": [{"quantity": "the reaction's energy, in eV", "methods_and_checks": ["Plane-wave PAW DFT. rev-vdW-DF2 made the structures and vibrations, from starts that learned potentials proposed, and r²SCAN+rVV10, optB88-vdW and RPBE are single points on those structures. optB88-vdW is close kin to rev-vdW-DF2, so their agreement shows little, and RPBE has no dispersion, so it binds large fragments too weakly. A star marks what is adsorbed. Each fragment is alone in its cell on a clean face, where a film that grows is crowded and rough. Energies are electronic, with no zero-point energy unless they say so. Against 9 binding energies of H, O and small molecules on Ru, Rh and Ir, derived from measurements, the mean absolute error was 0.33 eV (29% of the mean size) in rev-vdW-DF2, 0.49 (43%) in r²SCAN+rVV10, 0.33 (29%) in optB88-vdW and 0.29 (25%) in RPBE. In rev-vdW-DF2, all of them were too strong. RPBE's error is mostly that of NH₃ and two alkanes, which it binds too weakly or not at all. In rev-vdW-DF2, 7 differences between them of over 0.2 eV (0.61 on average) were 25% off, and 100% had the right sign. So rev-vdW-DF2 missed our pass mark (0.2 eV and 25%, with differences under 50% off and 85% right in sign). Trends between faces are barely tested. No measured case had a halogen, a precursor or a large ligand, or was on Mo or a compound. In all 26 whole reactions that were checked against tabulated enthalpies (of metal halides, carbonyls and RuO₄), all four methods put the way from the gaseous precursor to the film too far uphill, by a mean 1.6 to 1.9 eV a molecule (47% to 57% of the mean size). Their spread doesn't show this error, and how it's shared among the steps is unknown."], "members": [{"member": "Al₃Ti(110)", "rev-vdW-DF2": 0.54, "r²SCAN+rVV10": 0.55, "optB88-vdW": 0.61, "RPBE": 0.44}, {"member": "γ-TiAl(110)", "rev-vdW-DF2": -0.03, "r²SCAN+rVV10": -0.08, "optB88-vdW": 0.04, "RPBE": -0.16}], "agreement": {"margin": 0.05, "all methods but RPBE": {"on_each_member's_sign": {"agree": 1, "disagree": 0, "too_close_to_tell": 1}, "on_each_pair's_order": {"agree": 1, "disagree": 0}}, "all methods": {"on_each_member's_sign": {"agree": 1, "disagree": 0, "too_close_to_tell": 1}, "on_each_pair's_order": {"agree": 1, "disagree": 0}}, "r²SCAN+rVV10 against rev-vdW-DF2": {"on_each_member's_sign": {"agree": 1, "disagree": 0, "too_close_to_tell": 1}, "on_each_pair's_order": {"agree": 1, "disagree": 0}, "mean_difference": -0.02, "mean_absolute_difference_as_percent_of_the_mean_size": 10.5, "mean_absolute_difference_in_changes_between_members_as_percent_of_their_mean_size": 10.5}, "optB88-vdW against rev-vdW-DF2": {"on_each_member's_sign": {"agree": 1, "disagree": 0, "too_close_to_tell": 1}, "on_each_pair's_order": {"agree": 1, "disagree": 0}, "mean_difference": 0.07, "mean_absolute_difference_as_percent_of_the_mean_size": 24.6, "mean_absolute_difference_in_changes_between_members_as_percent_of_their_mean_size": 0.0}, "RPBE against rev-vdW-DF2": {"on_each_member's_sign": {"agree": 1, "disagree": 0, "too_close_to_tell": 1}, "on_each_pair's_order": {"agree": 1, "disagree": 0}, "mean_difference": -0.115, "mean_absolute_difference_as_percent_of_the_mean_size": 40.4, "mean_absolute_difference_in_changes_between_members_as_percent_of_their_mean_size": 5.3}}}, {"quantity": "the barrier, as the rise from the reactants to the highest of them, the top and the products, in eV", "methods_and_checks": ["Plane-wave PAW DFT. rev-vdW-DF2 made the structures and vibrations, from starts that learned potentials proposed, and r²SCAN+rVV10, optB88-vdW and RPBE are single points on those structures. optB88-vdW is close kin to rev-vdW-DF2, so their agreement shows little, and RPBE has no dispersion, so it binds large fragments too weakly. A star marks what is adsorbed. Each fragment is alone in its cell on a clean face, where a film that grows is crowded and rough. Energies are electronic, with no zero-point energy unless they say so. Against 15 barriers of small molecules on Ru, Rh, Ir and NiAl, derived from measurements (three are those of functionals that match molecular beams, one of them RPBE), the mean absolute error was 0.41 eV (46% of the mean size) in rev-vdW-DF2, 0.50 (55%) in r²SCAN+rVV10, 0.35 (39%) in optB88-vdW and 0.16 (18%) in RPBE. On average rev-vdW-DF2 put the 7 from the gas 0.56 eV (77%) too low, the 5 splittings on the surface 0.29 eV (31%) too low and the 3 recombinations 0.28 eV (22%) too high. In rev-vdW-DF2, 29 differences between them of over 0.2 eV (0.87 on average) were 58% off, and 86% had the right sign. So rev-vdW-DF2 missed our pass mark (0.2 eV and 25%, with differences under 50% off and 85% right in sign). RPBE met it. Trends between faces are barely tested. No measured case had a halogen, a precursor or a large ligand, or was on Mo or a silicide. In all 26 whole reactions that were checked against tabulated enthalpies (of metal halides, carbonyls and RuO₄), all four methods put the way from the gaseous precursor to the film too far uphill, by a mean 1.6 to 1.9 eV a molecule (47% to 57% of the mean size). Their spread doesn't show this error, and how it's shared among the steps is unknown."], "members": [{"member": "Al₃Ti(110)", "rev-vdW-DF2": 0.86, "r²SCAN+rVV10": 0.9, "optB88-vdW": 0.89, "RPBE": 0.68}, {"member": "γ-TiAl(110)", "rev-vdW-DF2": 0.46, "r²SCAN+rVV10": 0.51, "optB88-vdW": 0.53, "RPBE": 0.54}], "agreement": {"margin": 0.05, "all methods but RPBE": {"on_each_member's_sign": {"agree": 2, "disagree": 0}, "on_each_pair's_order": {"agree": 1, "disagree": 0}}, "all methods": {"on_each_member's_sign": {"agree": 2, "disagree": 0}, "on_each_pair's_order": {"agree": 1, "disagree": 0}}, "r²SCAN+rVV10 against rev-vdW-DF2": {"on_each_member's_sign": {"agree": 2, "disagree": 0}, "on_each_pair's_order": {"agree": 1, "disagree": 0}, "mean_difference": 0.045, "mean_absolute_difference_as_percent_of_the_mean_size": 6.8, "mean_absolute_difference_in_changes_between_members_as_percent_of_their_mean_size": 2.5}, "optB88-vdW against rev-vdW-DF2": {"on_each_member's_sign": {"agree": 2, "disagree": 0}, "on_each_pair's_order": {"agree": 1, "disagree": 0}, "mean_difference": 0.05, "mean_absolute_difference_as_percent_of_the_mean_size": 7.6, "mean_absolute_difference_in_changes_between_members_as_percent_of_their_mean_size": 10.0}, "RPBE against rev-vdW-DF2": {"on_each_member's_sign": {"agree": 2, "disagree": 0}, "on_each_pair's_order": {"agree": 1, "disagree": 0}, "mean_difference": -0.05, "mean_absolute_difference_as_percent_of_the_mean_size": 19.7, "mean_absolute_difference_in_changes_between_members_as_percent_of_their_mean_size": 65.0}}}]}